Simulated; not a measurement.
{"property": "binding energies and charge levels of a defect pair", "host": "wurtzite ZnO", "formula": "ZnO", "space_group": "P6_3mc", "defect": "In on a site of Zn next to Mg on a site of Zn", "symbol": "In_Zn–Mg_Zn", "method": "The defects' values and the gaps are calculated by DFT, and not measured. The main ones are the hybrid HSE06's, with PBE0's and r²SCAN's beside them where those were obtained. The program is the DFT code, a plane-wave PAW code, at 420 eV, with one mean-value k-point in each supercell. In every functional the cell is held at r²SCAN's lattice, and the host's sites and the distances between them are r²SCAN's. At each charge r²SCAN relaxed many starts in the small cell (sites, bonds made or broken, spins and random moves), and the best of those in the main cell. HSE06 then relaxed the best few at the charges that might be stable, with further starts where a carrier might settle on one atom. PBE0, whose gap is wider, relaxed HSE06's lowest states again. Charged cells have Kumagai and Oba's correction (Phys. Rev. B 89, 195205), by our own code, with the static permittivity. Band edges are the perfect crystal's in the same functional, a hybrid's from a coarse mesh plus r²SCAN's change to a fine one, and they aren't shifted to the measured gap. As a check of the size, r²SCAN's lowest structures were relaxed again in the large cell. There is no spin–orbit coupling, dispersion term or vibrational energy. Each run's spin is collinear and fixed. Open shells with no net spin were tried only on dangling bonds in a covalent crystal, or where some moments had turned over by themselves. Holes on separate anions were mostly tried only with parallel spins, so their net spin is undecided.", "known_error": "Against 60 measured levels of pairs, most of them in Si and none a deep one in an oxide, this method's HSE06 missed by 0.09 eV on average and by at most 0.42, so close levels or spins may be in the wrong order, and 14 of the 60 came out metastable or at or beyond a band's edge. Against 18 measured binding energies HSE06 missed by 0.21 eV on average and by at most 0.74, nearly always binding too strongly. Other functionals' values weren't checked against measurements. Levels in wide-gap oxides and nitrides are probably less sure, since they move with the share of exact exchange. The large cell moved about 95% of r²SCAN's levels and bindings by 0.09 eV or less, though it tends to move a layered host's further. Searching 61 defects again, with three times the random moves, found a lower state in HSE06 for 5 of them, by 0.2 to 0.5 eV, and at 7 of 183 stable charges.", "definitions": "The two parts are nearest neighbours of their kinds of site, and an interstitial lies beside its partner or on an atom beside it. A binding energy is the separate parts' energy less the pair's, so it's positive where they attract. At a fixed charge the parts share it in the cheapest way that their counted states allow, which may leave a hole (h⁺) or an electron (e⁻) to the crystal. At a given Fermi level each has its own stable charge, and electrons come and go at that level. A neutral defect is the lowest of its neutral state and its charged ones with their carriers given to the crystal, at the band's edge or self-trapped. Each charge has the lowest sites, shape and spin that were found for it, so a level may join states on unlike sites. Levels are thermodynamic. Stable charges, structures and unlabelled values are HSE06's. A level at or just beyond an edge is of a localised state, and may lie inside the real gap, above all where HSE06's is too narrow. Another functional's values are for the same charges, from its own valence band, and may lie outside its own gap. They're left out where no such state was obtained in it, or its lowest isn't counted. A state isn't counted if a carrier has over 30% of its weight spread on the far half of the atoms, so shallow, hydrogen-like levels are missing, and such a donor or acceptor shows as charged across the gap. Nor is one in which the host breaks down at an extreme charge, by joining its anions with more holes than the parts bring or by further atoms leaving their sites, though most that have a milder charge's shape do count, as do most pairs with v_O at +2. Such states weren't searched in full. A state's energy is its cell's less the perfect cell's, with its electrons exchanged at the valence band's top and no reservoir for its atoms. Its nearest atoms are in Å from its middle. An atom's moment is the spin in its share of the cell, which can be a neighbour's dangling bond's. A small v is a vacancy.", "notes_with_values_in_HSE06_unless_they_name_another_method": [], "band_gap_eV": {"HSE06": 2.53, "PBE0": 3.21, "r2SCAN": 1.24}, "binding_energies": {"at_fixed_charge": [{"reaction": "In_Zn(+1) + Mg_Zn(0) → In_Zn–Mg_Zn(+1)", "binding_eV": {"HSE06": 0.0, "PBE0": 0.0, "r2SCAN": -0.01, "r2SCAN_in_the_large_cell": -0.01}}], "by_fermi_level_in_HSE06": [{"fermi_level": "the valence band's top", "reaction": "In_Zn(+1) + Mg_Zn(0) → In_Zn–Mg_Zn(+1)", "binding_eV": {"HSE06": 0.0}}, {"fermi_level": "mid-gap", "reaction": "In_Zn(+1) + Mg_Zn(0) → In_Zn–Mg_Zn(+1)", "binding_eV": {"HSE06": 0.0}}, {"fermi_level": "the conduction band's bottom", "reaction": "In_Zn(+1) + Mg_Zn(0) → In_Zn–Mg_Zn(+1)", "binding_eV": {"HSE06": 0.0}}], "between_neutral_defects_in_HSE06": {"binding_eV": {"HSE06": 0.0}, "with_their_carriers_in_the_crystal": ["In_Zn–Mg_Zn(+1)", "In_Zn(+1)"]}, "further_apart_in_r2SCAN": {"charge": 1, "about": "Some pairings beyond nearest neighbours, on the nearest pair's kinds of site, each relaxed once at its spin, with no search. A negative energy means that it's bound more strongly.", "pairings": [{"sites_apart_Å": 4.56, "energy_above_the_nearest_pair_eV": {"r2SCAN": -0.02}}, {"sites_apart_Å": 4.56, "energy_above_the_nearest_pair_eV": {"r2SCAN": -0.01}}]}}, "stable_charges_in_HSE06": [1], "charge_transition_levels": [], "parts_alone": {"In_Zn": {"stable_charges_in_HSE06": [1], "charge_transition_levels": []}, "Mg_Zn": {"stable_charges_in_HSE06": [0], "charge_transition_levels": []}}, "states": [{"method": "HSE06", "charge": 1, "stable_for_fermi_levels_eV": [0.0, 2.53], "net_spin_μB": 0, "structure": "One In lies on a 4-fold site of Zn, with 4 O at 2.04 to 2.06 Å. One Mg lies on a 4-fold site of Zn, with 4 O at 1.94 to 2.00 Å. Those two atoms are 3.26 Å apart.", "energy_eV": {"HSE06": -891.845}, "of_which_Kumagai_Oba_correction_eV": 0.249, "nearest_atoms": ["In 0.00 0.96 1.32", "Mg 0.00 -0.96 -1.32", "O 1.63 -1.86 -1.88", "O -1.63 -1.85 -1.88", "O 0.00 0.95 -1.80", "O 0.00 -0.98 0.67", "O 1.68 1.93 0.70", "O -1.69 1.93 0.70", "O 0.00 0.96 3.38"]}], "search": {"charges_tried": [-1, 0, 1], "r2SCAN_relaxations_in_the_small_cell": 111, "r2SCAN_relaxations_in_the_main_cell": 4, "HSE06_relaxations": 2}, "host_crystal": {"lattice": "relaxed in r²SCAN", "primitive_cell_Å": ["3.2351 0.0000 0.0000", "-1.6176 2.8017 0.0000", "0.0000 0.0000 5.2112"], "atoms_Å": ["Zn 0.0000 1.8678 5.2096", "Zn 1.6176 0.9339 2.6040", "O 0.0000 1.8678 1.9767", "O 1.6176 0.9339 4.5823"], "static_permittivity_in_r2SCAN_xx_yy_zz": [8.8, 8.8, 9.7], "supercells": {"small": {"atoms": 72, "nearest_image_Å": 10}, "main": {"atoms": 140, "nearest_image_Å": 12.4, "matrix": [[2, 4, -1], [1, -3, -1], [-4, -3, -1]], "k_point": [0.23, -0.23, 0.25]}, "large": {"atoms": 280, "nearest_image_Å": 16}}}, "run_times": ["search of many r²SCAN relaxations, four at a time, in the small cell, 6 runs (72 atoms): 333 to 857 s each on 16 vCPUs (AMD EPYC).", "r²SCAN relaxation, in the main cell, 9 runs: 40 to 105 s each on 8 vCPUs (AMD EPYC).", "HSE06 band edges, in the primitive cell (4 atoms): 8 s on 32 vCPUs (AMD EPYC).", "r²SCAN band edges, in the primitive cell, 2 runs (4 atoms): 5 to 10 s each on 32 vCPUs (AMD EPYC).", "HSE06 relaxation, in the main cell, 3 runs: 5 to 6 s each on one H100.", "r²SCAN relaxation, in the large cell: 57 s on 32 vCPUs (AMD EPYC).", "r²SCAN relaxation, in the large cell: 5 s on one H100.", "PBE0 relaxation, in the main cell, 2 runs: 5 to 6 s each on one H100.", "PBE0 band edges, in the primitive cell (4 atoms): 7 s on 32 vCPUs (AMD EPYC)."]}